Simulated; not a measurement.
{"material": "amorphous SiO₂/largely crystalline HfO₂ with an oxide layer of 75% Ba and 25% Ta", "family": "dipole layers between amorphous silica and largely crystalline hafnia", "design": {"dopant": "Ta", "codopant": "Ba", "share": 75}, "added_cations_1e14_per_cm2": {"Ba": 5.44, "Ta": 1.81}, "method": "Learned potentials made this structure. NEP89 quenched the two films, and PET-MAD relaxed them, and then, with every mass set to 25 u, melted the middle of the stack at 5000 K, held it at 3200 K for 4.5 ps, cooled it to 1400 K in 9 ps and then to 100 K, and relaxed it. r²SCAN at 500 eV (PAW, Γ point, dipole correction) then relaxed it for up to 12 steps, towards 0.12 eV/Å. Atoms tagged 0 stayed where the potentials put them, and those tagged 2 moved as one body. The undoped stacks' and crystalline oxides' values were calculated beforehand in the DFT code, with the same PAW files. A threshold shift is the vacuum step of a blank, which is the same stack with a layer of HfO₂, less this stack's.", "check_against_measurements": "This method missed its check: for six elements, differences between mean shifts were 0.32 V off, where 0.25 was allowed and predicting no change gives 0.44. That supports a large change's direction, and not its size. The other quantities are unchecked. No measured shift was compared for Ba.", "limits": "There is no silicon channel, gate metal or fixed charge, and the layer was put at the interface by hand. The potentials have no explicit long-range electrostatics. PET-MAD's energies favour large dipoles more than r²SCAN's do, so it probably exaggerates differences between layers. The slab's free faces can set its gap. The melt's height is fixed by an assumed volume for each oxide, which the added thickness mostly repeats.", "note": "This is one small glass. Its step scatters from glass to glass by 0.6 to 1.2 V, depending on the layer, so only the mean of many is a prediction. A state's shares are as the DFT code divides it among the atoms, and another division would give other shares.", "zero_of_the_shifts": "The blank only adds HfO₂ to HfO₂, which should shift nothing, yet its vacuum step lies 0.26 ± 0.05 V from that of the stack with no layer, for an unknown cause. So the zero of these shifts is unsure by about that much, and those from the blank were mostly more negative than the measured ones.", "threshold_shift_of_all_cells_V": {"mean": -1.09, "standard_error": 0.079, "cells": 127, "mean_from_the_stack_with_no_layer": -0.825}, "r2SCAN": {"vacuum_step_hafnia_less_silica_eV": 1.042, "slab_gap_eV": 2.547, "highest_filled_state_shares": {"Si": 0.0, "O": 0.96, "Hf": 0.04, "Ba": 0.0, "Ta": 0.0}, "lowest_empty_state_shares": {"Si": 0.38, "O": 0.6, "Hf": 0.0, "Ba": 0.03, "Ta": 0.0}, "threshold_shift_V": -2.569, "largest_force_left_eV_per_angstrom": 0.106, "dopants": {"Ba": {"effective_coordination_number": 5.55, "oxygen_bond_angstrom": 2.705, "share_of_its_oxygens_on_Si": 0.75, "share_of_its_oxygens_on_Hf": 0.32}, "Ta": {"effective_coordination_number": 4.87, "oxygen_bond_angstrom": 1.943, "share_of_its_oxygens_on_Si": 0.4, "share_of_its_oxygens_on_Hf": 0.5}}, "Si_O_Si_bridges": 39, "oxygens_on_one_Si": 17, "O_O_bonds": 0}, "structure_from_the_learned_potentials": {"cell_angstrom": [10.5, 10.5, 30.0], "elements": "Si Si O O Si O Si O Si Si O O O O O O Si O O Si O O Si O O O O O Si O O O O Si O O Si Si O O Si O Si Si O O Si Si O O O O O O Si O O O O O O O Si O O Si O Si Si O O Si O O O Hf Hf O Hf Hf O Hf Hf O O O O O O Hf O O O O O O O O O Hf Hf O O O Hf Hf O O O Hf O O O O Hf O Hf O O Hf Hf O Hf Hf Hf Hf O O O O O Hf O Hf O O O O O Hf O O O Hf O Ba O O Ba Ba Ba O O O Ba O O O Ta O O Ba Ta", "tags": "1010111100011110001000011011000000011001111000111010100111000110000100011122122211121221221112212221211211121222212111221211212111222211212111221111111111111111111", "positions_angstrom": [[3.474, 8.325, 16.359], [3.743, 7.962, 6.262], [0.109, 7.331, 15.497], [6.683, 7.696, 8.157], [0.716, 8.784, 15.132], [1.275, 7.803, 9.644], [3.228, 2.684, 14.043], [2.714, 5.62, 9.307], [7.82, 4.75, 7.315], [2.595, 2.684, 7.592], [5.491, 1.182, 6.429], [0.132, 3.424, 13.083], [5.949, 3.146, 12.309], [3.127, 1.141, 13.594], [6.95, 7.724, 12.958], [7.615, 5.301, 8.834], [2.109, 6.927, 8.572], [10.08, 1.79, 8.428], [6.29, 6.815, 10.571], [6.416, 6.373, 9.042], [4.412, 10.348, 8.391], [3.906, 3.559, 7.911], [4.159, 0.345, 6.854], [5.158, 5.703, 12.599], [3.39, 3.714, 12.77], [9.396, 4.462, 7.152], [8.375, 5.755, 17.392], [4.829, 0.442, 11.032], [6.806, 7.455, 6.546], [1.114, 6.364, 7.44], [6.284, 1.548, 8.925], [2.072, 2.208, 9.028], [2.573, 7.153, 5.41], [4.028, 4.717, 9.032], [5.128, 5.672, 8.379], [10.099, 4.483, 10.752], [10.45, 8.79, 9.477], [6.64, 1.864, 7.36], [7.368, 5.939, 6.29], [4.478, 8.253, 12.092], [10.04, 3.169, 11.585], [2.801, 6.924, 16.74], [4.754, 4.219, 12.061], [9.496, 8.738, 6.618], [3.752, 9.564, 5.962], [1.523, 3.654, 6.918], [0.284, 3.356, 14.694], [0.72, 1.388, 9.478], [4.52, 4.143, 10.445], [0.493, 5.216, 5.222], [9.882, 2.086, 15.222], [6.892, 3.44, 7.083], [8.515, 2.544, 11.795], [9.544, 8.254, 8.179], [1.056, 6.641, 5.848], [9.603, 8.768, 10.805], [0.809, 10.251, 9.405], [0.333, 1.789, 11.0], [3.296, 7.754, 7.827], [2.926, 1.389, 6.701], [8.011, 1.134, 6.962], [5.12, 1.104, 16.878], [5.688, 7.21, 12.076], [10.473, 7.84, 5.665], [5.292, 7.533, 5.93], [9.605, 1.288, 6.934], [10.063, 10.273, 6.552], [5.17, 0.619, 9.563], [0.107, 3.94, 6.214], [7.954, 8.522, 6.075], [10.096, 2.412, 5.826], [7.458, 3.138, 12.952], [0.91, 2.19, 21.028], [8.192, 6.762, 20.147], [1.868, 3.931, 22.961], [8.588, 0.43, 24.342], [0.752, 4.058, 20.146], [4.586, 7.436, 22.767], [3.341, 0.432, 24.352], [6.002, 2.182, 23.242], [0.068, 9.822, 16.193], [7.712, 5.069, 19.124], [10.321, 6.044, 17.004], [9.839, 3.935, 22.756], [9.288, 4.064, 19.548], [9.838, 0.433, 22.76], [4.637, 2.186, 24.718], [3.381, 9.408, 20.718], [4.587, 0.436, 22.764], [0.755, 5.682, 23.242], [7.46, 1.837, 13.957], [7.556, 8.91, 17.626], [5.662, 2.159, 21.139], [9.836, 7.434, 22.757], [1.867, 7.434, 22.962], [5.94, 9.08, 21.167], [9.885, 2.185, 24.716], [7.445, 9.183, 24.766], [7.445, 5.678, 24.771], [4.847, 0.364, 20.59], [6.002, 9.182, 23.244], [5.032, 8.5, 15.724], [7.094, 0.012, 15.672], [2.194, 2.183, 24.778], [7.139, 8.514, 19.619], [9.646, 9.718, 18.023], [3.806, 9.397, 17.551], [2.196, 9.183, 24.777], [0.793, 9.07, 21.156], [3.34, 7.433, 24.354], [7.117, 0.432, 22.951], [4.587, 3.94, 22.767], [1.867, 0.433, 22.964], [5.499, 5.672, 21.111], [0.754, 2.182, 23.246], [3.011, 6.672, 19.544], [3.117, 5.382, 18.036], [10.373, 7.642, 18.424], [9.886, 9.179, 24.717], [8.591, 7.429, 24.343], [4.719, 3.89, 20.627], [7.444, 2.18, 24.765], [1.69, 0.327, 20.527], [4.327, 7.543, 20.608], [0.753, 9.182, 23.245], [5.128, 3.3, 16.908], [7.117, 3.933, 22.952], [8.752, 0.982, 17.563], [5.597, 7.424, 19.052], [0.56, 5.802, 21.055], [7.114, 7.43, 22.958], [3.34, 3.932, 24.353], [9.886, 5.68, 24.714], [8.59, 3.93, 24.341], [2.385, 8.97, 15.277], [7.21, 3.152, 16.466], [4.637, 5.683, 24.728], [0.758, 0.134, 18.816], [2.194, 5.683, 24.773], [10.135, 7.581, 20.487], [2.864, 4.184, 20.048], [1.064, 4.947, 18.187], [4.639, 9.185, 24.723], [6.0, 5.68, 23.25], [4.9, 5.266, 16.885], [8.93, 10.351, 12.681], [10.386, 4.663, 15.505], [1.871, 3.024, 14.926], [2.404, 9.614, 11.995], [6.663, 6.221, 15.296], [5.384, 0.015, 13.664], [7.872, 4.566, 13.496], [4.505, 2.95, 15.004], [0.389, 9.119, 13.584], [2.297, 1.091, 16.968], [3.319, 3.349, 17.635], [3.308, 1.291, 19.795], [5.981, 3.928, 18.991], [8.129, 1.664, 15.947], [6.017, 10.327, 19.005], [8.984, 9.286, 19.94], [9.328, 6.372, 12.192], [5.795, 9.895, 17.133]]}, "structure_after_r2SCAN": {"cell_angstrom": [10.5, 10.5, 30.0], "elements": "Si Si O O Si O Si O Si Si O O O O O O Si O O Si O O Si O O O O O Si O O O O Si O O Si Si O O Si O Si Si O O Si Si O O O O O O Si O O O O O O O Si O O Si O Si Si O O Si O O O Hf Hf O Hf Hf O Hf Hf O O O O O O Hf O O O O O O O O O Hf Hf O O O Hf Hf O O O Hf O O O O Hf O Hf O O Hf Hf O Hf Hf Hf Hf O O O O O Hf O Hf O O O O O Hf O O O Hf O Ba O O Ba Ba Ba O O O Ba O O O Ta O O Ba Ta", "tags": "1010111100011110001000011011000000011001111000111010100111000110000100011122122211121221221112212221211211121222212111221211212111222211212111221111111111111111111", "positions_angstrom": [[3.481, 7.734, 16.314], [3.743, 7.962, 6.262], [0.137, 6.635, 15.413], [6.683, 7.696, 8.157], [0.721, 8.117, 15.088], [1.285, 7.799, 9.636], [3.253, 2.251, 13.933], [2.725, 5.632, 9.314], [7.82, 4.75, 7.315], [2.595, 2.684, 7.592], [5.491, 1.182, 6.429], [0.132, 3.072, 13.118], [5.982, 2.914, 12.23], [3.082, 0.763, 13.338], [7.041, 7.343, 13.03], [7.615, 5.301, 8.834], [2.109, 6.927, 8.572], [10.08, 1.79, 8.428], [6.252, 6.747, 10.574], [6.416, 6.373, 9.042], [4.412, 10.348, 8.391], [3.906, 3.559, 7.911], [4.159, 0.345, 6.854], [5.168, 5.447, 12.584], [3.438, 3.402, 12.761], [9.396, 4.462, 7.152], [8.354, 5.186, 17.4], [5.058, 0.155, 11.02], [6.806, 7.455, 6.546], [1.114, 6.364, 7.44], [6.284, 1.548, 8.925], [2.072, 2.208, 9.028], [2.573, 7.153, 5.41], [4.028, 4.717, 9.032], [5.128, 5.672, 8.379], [10.159, 4.411, 10.885], [10.454, 8.783, 9.477], [6.64, 1.864, 7.36], [7.368, 5.939, 6.29], [4.568, 8.019, 12.249], [10.041, 3.039, 11.605], [2.837, 6.326, 16.702], [4.768, 3.976, 12.032], [9.496, 8.738, 6.618], [3.752, 9.564, 5.962], [1.523, 3.654, 6.918], [0.32, 2.793, 14.696], [0.738, 1.346, 9.452], [4.486, 4.045, 10.416], [0.493, 5.216, 5.222], [9.995, 1.407, 15.064], [6.892, 3.44, 7.083], [8.525, 2.389, 11.733], [9.544, 8.254, 8.179], [1.056, 6.641, 5.848], [9.645, 8.768, 10.817], [0.822, 10.219, 9.303], [0.342, 1.69, 10.966], [3.296, 7.754, 7.827], [2.926, 1.389, 6.701], [8.011, 1.134, 6.962], [5.096, 0.502, 16.749], [5.752, 6.954, 12.151], [10.473, 7.84, 5.665], [5.292, 7.533, 5.93], [9.605, 1.288, 6.934], [10.063, 10.273, 6.552], [5.257, 0.52, 9.568], [0.107, 3.94, 6.214], [7.954, 8.522, 6.075], [10.096, 2.412, 5.826], [7.468, 2.871, 12.939], [0.901, 1.515, 20.959], [8.161, 6.123, 20.092], [1.834, 3.25, 22.898], [8.553, -0.251, 24.279], [0.75, 3.397, 20.109], [4.552, 6.755, 22.704], [3.306, -0.249, 24.289], [5.967, 1.501, 23.179], [0.033, 9.139, 16.133], [7.681, 4.42, 19.093], [10.304, 5.427, 17.028], [9.804, 3.253, 22.693], [9.288, 3.453, 19.465], [9.803, -0.248, 22.697], [4.602, 1.505, 24.655], [3.372, 8.723, 20.672], [4.552, -0.245, 22.701], [0.72, 5.001, 23.179], [7.512, 1.534, 13.899], [7.53, 8.323, 17.512], [5.632, 1.485, 21.067], [9.801, 6.752, 22.694], [1.833, 6.753, 22.899], [5.938, 8.405, 21.079], [9.851, 1.504, 24.653], [7.411, 8.502, 24.703], [7.41, 4.997, 24.708], [4.821, -0.309, 20.542], [5.967, 8.501, 23.181], [5.025, 7.946, 15.663], [7.17, -0.448, 15.62], [2.16, 1.502, 24.714], [7.115, 7.868, 19.516], [9.669, 9.093, 17.992], [3.809, 8.795, 17.515], [2.161, 8.502, 24.714], [0.758, 8.396, 21.088], [3.305, 6.752, 24.291], [7.082, -0.249, 22.888], [4.552, 3.259, 22.704], [1.832, -0.248, 22.901], [5.494, 4.993, 21.034], [0.72, 1.501, 23.183], [3.013, 6.002, 19.507], [3.117, 4.753, 17.983], [10.379, 7.026, 18.374], [9.852, 8.498, 24.654], [8.556, 6.748, 24.28], [4.695, 3.211, 20.569], [7.409, 1.499, 24.702], [1.682, -0.351, 20.495], [4.334, 6.868, 20.558], [0.719, 8.501, 23.182], [5.164, 2.719, 16.83], [7.083, 3.251, 22.889], [8.876, 0.431, 17.519], [5.599, 6.743, 18.963], [0.546, 5.144, 20.994], [7.079, 6.749, 22.895], [3.305, 3.251, 24.29], [9.851, 4.999, 24.65], [8.555, 3.249, 24.278], [2.378, 8.368, 15.241], [7.268, 2.555, 16.519], [4.602, 5.002, 24.665], [0.776, -0.522, 18.762], [2.159, 5.002, 24.71], [10.094, 6.91, 20.467], [2.843, 3.501, 19.975], [1.081, 4.329, 18.15], [4.604, 8.504, 24.66], [5.965, 4.999, 23.186], [4.903, 4.654, 16.759], [9.3, 10.342, 12.768], [10.306, 3.945, 15.644], [1.924, 2.544, 14.87], [2.446, 9.162, 12.011], [6.706, 5.825, 15.375], [5.458, -0.252, 13.657], [7.877, 4.274, 13.548], [4.56, 2.337, 14.882], [0.407, 8.458, 13.535], [2.305, 0.494, 16.958], [3.362, 2.722, 17.558], [3.288, 0.605, 19.724], [5.932, 3.293, 18.909], [8.224, 1.122, 15.936], [5.983, 9.702, 18.925], [8.955, 8.632, 19.857], [9.421, 6.241, 12.496], [5.782, 9.314, 17.06]]}, "run_times": ["melt and quench of 2 cells with the learned potential PET-MAD, 64 runs (163 atoms): 2,052 to 5,131 s each on 4 vCPUs (AMD EPYC, Intel Xeon).", "r²SCAN relaxation, 128 runs (163 atoms): 124 to 1,197 s each on 16 vCPUs (AMD EPYC, Intel Xeon).", "HSE06 single point, 4 runs (163 atoms): 412 to 1,347 s each on 16 vCPUs (AMD EPYC, Intel Xeon)."]}